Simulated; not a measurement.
{"formula": "Mg3Ag2Zn7", "space_group": "R-3m", "property": "electric field gradients and quadrupole couplings", "method": {"name": "r²SCAN", "program": "dft", "known_error": "In our tests on 74 crystals, 83 quadrupole couplings of various elements lay typically 10% from the measured ones, and within 25% four times in five, though small ones can be far off."}, "notes": ["The gradients are for atoms at rest. Vzz is the tensor's principal value of largest size. A coupling is the size of eQVzz/h, for the isotope's tabulated quadrupole moment Q (Stone, IAEA, INDC(NDS)-0833, 2021). A site's number counts its element's sites in the structure's order."], "caution": "Some of these results are doubtful; see the notes after them.", "structure": {"cell": {"a": 5.139, "c": 25.905}, "sites": [["Mg", "3a", 0, 0, 0], ["Mg", "6c", 0, 0, 0.1447], ["Ag", "6c", 0, 0, 0.3336], ["Zn", "3b", 0, 0, 0.5], ["Zn", "18h", 0.1649, 0.8351, 0.2465]], "relaxed_in": "r²SCAN", "starting_structure": "a calculated one from the Alexandria database"}, "values": {"sites": {"Mg1": {"Vzz_1e21_V_per_m2": 1.57, "asymmetry": 0.0, "isotope": "25Mg", "quadrupole_coupling_size_MHz": 7.53, "highest_NQR_line_MHz": 2.26}, "Mg2": {"Vzz_1e21_V_per_m2": 0.35, "asymmetry": 0.0, "isotope": "25Mg", "quadrupole_coupling_size_MHz": 1.7, "highest_NQR_line_MHz": 0.51}, "Ag": {"Vzz_1e21_V_per_m2": -3.03, "asymmetry": 0.0}, "Zn1": {"Vzz_1e21_V_per_m2": -2.46, "asymmetry": 0.0, "Vzz_axis": "along c", "isotope": "67Zn", "quadrupole_coupling_size_MHz": 7.25, "highest_NQR_line_MHz": 2.17}, "Zn2": {"Vzz_1e21_V_per_m2": 2.59, "asymmetry": 0.69, "Vzz_axis": "at right angles to c", "isotope": "67Zn", "quadrupole_coupling_size_MHz": 7.64, "highest_NQR_line_MHz": 2.13}}}, "ground_state": {"method": "r²SCAN", "program": "dft", "energy_above_hull_meV_per_atom": 18, "magnetic_order": "none"}, "notes_on_the_results": {"notes": ["At Zn1, a coarser mesh of k-points changes the gradient by 7%.", "At Mg1, Mg2 and Ag, a coarser mesh of k-points may change the gradient by up to a quarter, or by 0.04 × 10²¹ V/m² where it is small."]}, "run_times": {"this_property": ["r²SCAN single point with electric field gradients (12 atoms, 1,323 k-points): 14 s on 16 vCPUs (AMD EPYC).", "r²SCAN single point with electric field gradients (12 atoms, 500 k-points): 25 s on 4 vCPUs (AMD EPYC).", "Together these used 5.4 vCPU-minutes."]}}